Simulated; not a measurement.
{"formula": "CsKAuH3", "space_group": "P6_3/mmc", "property": "band gap", "method": {"name": "HSE06, without phonons or spin–orbit coupling, but for the values that name the coupling", "program": "dft", "known_error": "In our tests on 150 semiconductors to which it gave 1 to 4 eV, HSE06 missed the measured gap by 0.3 eV on average, and was up to about 1 eV too narrow in ionic ones."}, "notes": ["HSE06's band edges were sought on its k-mesh, at points where the ground state's bands lie at or near their edges, and where its own levels pointed to a narrower gap. So a place that symmetry doesn't fix is usually taken from those bands, and is only rough.", "The change that spin–orbit coupling makes to the gap is from HSE06 made self-consistent with it.", "Coordinates of k are in the reciprocal axes of the conventional cell."], "values": {"band_gap_eV": 3.2, "gap_type": "indirect", "valence_top_at": "K", "conduction_bottom_at": "near k = (0, 0, 0.36)", "least_direct_gap_eV": 3.5, "least_direct_gap_at": "near k = (0, 0, 0.36)", "band_gap_with_spin_orbit_eV": 3.16, "least_direct_gap_with_spin_orbit_eV": 3.42}, "structure": {"cell": {"a": 6.621, "c": 7.14}, "sites": [["Cs", "2c", "1/3", "2/3", 0.25], ["K", "2a", 0, 0, 0], ["Au", "2d", "1/3", "2/3", 0.75], ["H", "6h", 0.8174, 0.6348, 0.25]], "relaxed_in": "r²SCAN", "starting_structure": "a calculated one from the Alexandria database"}, "ground_state": {"method": "r²SCAN", "program": "dft", "energy_above_hull_meV_per_atom": 45, "band_gap_eV": 2.59, "band_gap_with_spin_orbit_eV": 2.55, "magnetic_order": "none"}, "run_times": {"this_property": ["HSE06 single point with band energies, 2 runs (12 atoms): 17 s (3×3×3 k-mesh, bands at 2 k-points) and 31 s (4×4×4 k-mesh, bands at 6 k-points) on 16 vCPUs (Intel Xeon).", "HSE06+SOC single point with band energies (12 atoms, 3×3×3 k-mesh, bands at 2 k-points): 81 s on 16 vCPUs (Intel Xeon).", "Together these used 34 vCPU-minutes."]}}